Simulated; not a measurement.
{"formula": "Sc3In", "space_group": "P6_3/mmc", "property": "relaxed structure and ground state", "method": {"name": "vdW-DF3-opt2", "program": "VASP 6.6.1", "in_general": "The crystal is relaxed with density functional theory in VASP, a plane-wave PAW code, using vdW-DF3-opt2, a nonlocal van der Waals functional, with spin. DFT starts from a learned potential's guess (PET-MAD or PET-OMat) where that lies near the starting structure, and from the starting structure too where the guess goes far. A few collinear magnetic orders are tried wherever a moment survives, and the relaxation keeps the starting symmetry unless such an order lowers it. All this is at 0 K, for perfectly ordered crystals, without zero-point energy, spin–orbit coupling or a Hubbard U. VASP gives the energies, forces and stresses, and our own optimiser moves the atoms and the cell, with the stress corrected for the finite cutoff."}, "caution": "Some of these results are doubtful; see the notes after them.", "structure": {"cell": {"a": 6.346, "c": 5.165}, "sites": [["Sc", "6h", 0.8315, 0.663, 0.25], ["In", "2c", "1/3", "2/3", 0.25]], "relaxed_in": "vdW-DF3-opt2", "starting_structure": "a measured one from the Crystallography Open Database", "before_relaxation": {"space_group": "P6_3/mmc", "cell": {"a": 6.421, "c": 5.183}, "sites": [["Sc", "6h", 0.833, 0.666, 0.25], ["In", "2c", "1/3", "2/3", 0.25]]}}, "values": {"volume_Å3_per_atom": 22.51, "density_g_per_cm3": 4.6, "formation_energy_eV_per_atom": -0.317, "band_gap_eV": 0.0, "magnetic_order": "ferromagnetic", "net_spin_moment_μB_per_formula_unit": 1.33, "largest_atomic_spin_moment_μB": 0.32}, "measured": ["Measured at an unlisted temperature: a = 6.421 Å and c = 5.183 Å (Compton and Matthias, Acta Crystallographica 15, 94, 1962; COD 2310365). The relaxed volume is 2.7% smaller. In the measured cell, the relaxed fractional coordinates put every atom within 0.02 Å of its measured place."], "notes_on_the_results": {"notes": ["Relaxed Sc₃In: space group P6_3/mmc, 8 atoms in the primitive cell, 22.51 Å³ per atom, 4.60 g/cm³", "Neighbours: Sc has 8 Sc (2 at 3.14, 4 at 3.18 and 2 at 3.21 Å) and 4 In (2 at 3.15 and 2 at 3.17 Å) [anticuboctahedron]. In has 12 Sc (6 at 3.15 and 6 at 3.17 Å) [anticuboctahedron].", "Formation energy: −0.317 eV per atom, from hcp Sc (space group P6_3/mmc) and tetragonal In (space group I4/mmm).", "Magnetism: undecided, since the lowest states are too close to rank with confidence. One has opposed spins and no net moment, and the results here are for another, which is ferromagnetic, with a net moment of 1.33 μB per formula unit (μ₀M = 0.172 T). The moments within atomic spheres, whose radii are about 0.4 of each atom's shortest bond and so grow with it, are Sc 0.32 μB. DFT often gives a metal weak moments that the real one lacks, so these may not be real.", "This is the lowest state found from ten collinear starts. On the structure relaxed from parallel spins, rougher runs with fewer k-points give the states these energies in meV per Sc, by the share of Sc–Sc pairs that are opposed: parallel, 0; half at 3.18 Å, 2/3 at 3.21 Å and half at 4.47 Å (0.2 μB on Sc), +3.3; half at 3.18 Å, none at 3.21 Å and half at 4.47 Å (0.2 μB on Sc), +5.9; none at 3.18 Å, none at 3.21 Å and half at 4.47 Å (0.2 μB on only 2/3 of the Sc), +6.5. With each relaxed and with the full k-points, the best other state lies 4.2 meV per Sc higher. The list leaves out the state without moments, which lies at +15.8.", "Band gap (vdW-DF3-opt2): none, so it is a metal. The density of states at the Fermi level, averaged over about 0.1 eV, is 1.29 per eV per atom. Its spin polarisation is 41%, in favour of the majority spin."]}, "run_times": {"this_calculation": ["VASP, vdW-DF3-opt2 single point, 10 runs (8 atoms): from 59 s (36 k-points, spin-polarised, light settings) to 3.5 min (150 k-points, spin-polarised, light settings) on 16 vCPUs, summing to 20 min.", "VASP, vdW-DF3-opt2 single point, 5 runs (16 atoms, spin-polarised): from 4.2 min (75 k-points, light settings) to 29 min (192 k-points) on 32 vCPUs (AMD EPYC), summing to 69 min.", "The learned potential PET-OMat, finite-difference Hessian to precondition DFT's relaxation, 2 runs: 10 s (8 atoms) and 11 s (16 atoms) on 4 vCPUs (Intel Xeon).", "VASP, vdW-DF3-opt2 relaxation (8 atoms, 150 k-points, spin-polarised, 4 steps): 5.2 min on 16 vCPUs (Intel Xeon).", "VASP, vdW-DF3-opt2 relaxation (16 atoms, 192 k-points, spin-polarised, 3 steps): 30 min on 32 vCPUs (AMD EPYC).", "VASP, vdW-DF3-opt2 single point with band energies (8 atoms, 384 k-points, bands at 84 k-points, spin-polarised): 8.6 min on 16 vCPUs (Intel Xeon).", "Together these used 62 vCPU-hours."]}}